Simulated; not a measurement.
{"formula": "KSrRu2O8", "space_group": "C2/m", "property": "magnetic ground state among collinear orders", "method": {"name": "r²SCAN", "program": "dft", "known_error": "On oxides and halides that come out as metals without a U in our tests, it told rightly whether a magnet has a net moment or is an antiferromagnet in 25 of 44, and gave moments to 32 of 38 that have no magnetic order. Its competing phases and elements may have used any of our builds. Put on one zero, their energies agreed within 0.13 meV per atom in nine of ten, but about one magnetic run in fifty ended in another state."}, "notes": ["The moments are spins alone, and a site's is that within a sphere whose radius is about 0.4 of its atom's shortest bond. That holds only a third to three quarters of a 4d or 5d ion's spin.", "A label such as O1 counts that element's sites, in the structure's order.", "The polarisation is averaged over about 0.1 eV.", "Without a U, r²SCAN can turn an insulating oxide or halide with moments into a metal.", "r²SCAN can give a metal moments that are too large, or that the real one lacks, and can choose the wrong order."], "caution": "Some of these results are doubtful; see the notes after them.", "structure": {"cell": {"a": 10.478, "b": 6.147, "c": 6.741, "beta": 110.65}, "sites": [["K", "2a", 0, 0, 0], ["Sr", "2d", 0, 0.5, 0.5], ["Ru", "4i", 0.2172, 0, 0.6906], ["O", "4i", 0.1736, 0, 0.4159], ["O", "4i", 0.3946, 0, 0.7915], ["O", "8j", 0.142, 0.2266, 0.7623]], "relaxed_in": "r²SCAN", "starting_structure": "a calculated one from the Alexandria database"}, "values": {"magnetic_order": "ferromagnetic", "kind_of_order_is_decided_in_this_method": false, "net_moment_μB_per_formula_unit": 3.0, "magnetisation_T": 0.17, "site_moments_μB": {"Ru": 0.6, "O1": 0.16, "O2": 0.12, "O3": 0.12}, "spin_polarisation_at_fermi_level_percent": 100, "whole_band_gap_of_the_insulating_spin_eV": 2.95, "list_of_orders": [{"order": "parallel spins", "energy_meV_per_magnetic_atom": 0}, {"order": "spins opposed in none of the Ru–Ru pairs at 4.22 Å, none at 4.37 Å, all at 5.03 Å and all at 5.92 Å", "energy_meV_per_magnetic_atom": 1.5}, {"order": "spins opposed in half of the Ru–Ru pairs at 4.22 Å, none at 4.37 Å, half at 5.03 Å and none at 5.92 Å", "energy_meV_per_magnetic_atom": 9.6}, {"order": "spins opposed in none of the Ru–Ru pairs at 4.22 Å, all at 4.37 Å, all at 5.03 Å and none at 5.92 Å", "energy_meV_per_magnetic_atom": 10.9}, {"order": "spins opposed in all of the Ru–Ru pairs at 4.22 Å, none at 4.37 Å, all at 5.03 Å and none at 5.92 Å", "energy_meV_per_magnetic_atom": 14.6}]}, "ground_state": {"method": "r²SCAN", "program": "dft", "energy_above_hull_meV_per_atom": 68}, "notes_on_the_results": {"notes": ["By their coarse meshes of k-points, the list's energies can be several meV off.", "The magnetic order is undecided, since the lowest states are too close to rank with confidence. One of them has opposed spins and no net moment, and the values are for another.", "This is the lowest state found from 14 collinear starts. The list's distances and energies, per Ru, are from rougher runs with fewer k-points, on the structure relaxed from parallel spins. With the full k-points, and relaxed only where that promised a gain, the best other state lies 1.5 meV per Ru higher. The list leaves out further states, from +11.3 up.", "The ground state's Fermi level lies about 0.2 eV below a gap of about 0.5 eV, with 1 hole between them for every 12 atoms. It is a half-metal, with its gap in the minority spin.", "The ground state leaves out spin–orbit coupling, which is strong on Ru, and can change or remove the moments, and with them the order and any gap."]}}